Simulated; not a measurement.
{"formula": "Ti3Cr3Si5", "space_group": "C2/m", "property": "electric field gradients and quadrupole couplings", "method": {"name": "r²SCAN", "program": "dft", "known_error": "In our tests on 74 crystals, none a known magnet or with a U, 83 quadrupole couplings lay typically 10% from the measured ones, but small ones can be far off, and in four salts with nearly degenerate d orbitals Fe's Mössbauer splittings were mostly 1.6 to 3 times too large."}, "notes": ["The gradients are for atoms at rest. Vzz is the tensor's principal value of largest size. A coupling is the size of eQVzz/h, for the isotope's tabulated quadrupole moment Q (Stone, IAEA, INDC(NDS)-0833, 2021). A site's number counts its element's sites in the structure's order.", "The remaining notes are on the crystal's structure and ground state.", "r²SCAN puts the magnetic metals Cr, Fe and Co too low in energy beside many of their compounds, so one that has been made can seem unstable, most of all where that element is among its competing phases.", "r²SCAN can give a metal moments that are too large, or that the real one lacks, and can choose the wrong order."], "caution": "Some of these results are doubtful; see the notes after them.", "structure": {"cell": {"a": 17.57, "b": 4.836, "c": 7.559, "beta": 115.09}, "sites": [["Ti", "4i", 0.0661, 0, 0.8117], ["Ti", "4i", 0.1413, 0, 0.249], ["Ti", "4i", 0.3577, 0, 0.9741], ["Cr", "4i", 0.4382, 0, 0.6836], ["Cr", "8j", 0.1908, 0.2472, 0.6898], ["Si", "4g", 0, 0.2564, 0], ["Si", "4i", 0.0662, 0, 0.477], ["Si", "4i", 0.2177, 0, 0.0127], ["Si", "4i", 0.2884, 0, 0.5828], ["Si", "4i", 0.4355, 0, 0.3564]], "relaxed_in": "r²SCAN", "starting_structure": "a calculated one from the Alexandria database"}, "values": {"sites": {"Ti1": {"Vzz_1e21_V_per_m2": -3.04, "asymmetry": 0.09, "Vzz_axis": "at 30° to its shortest bond (to Si)", "isotope": "49Ti", "quadrupole_coupling_size_MHz": 18.1, "highest_NQR_line_MHz": 3.89}, "Ti2": {"Vzz_1e21_V_per_m2": 1.66, "asymmetry": 0.8, "Vzz_axis": "towards a neighbouring Si", "isotope": "49Ti", "quadrupole_coupling_size_MHz": 9.93, "highest_NQR_line_MHz": 1.98}, "Ti3": {"Vzz_1e21_V_per_m2": -2.76, "asymmetry": 0.41, "Vzz_axis": "along b", "isotope": "49Ti", "quadrupole_coupling_size_MHz": 16.5, "highest_NQR_line_MHz": 3.47}, "Cr1": {"Vzz_1e21_V_per_m2": -4.76, "asymmetry": 0.05, "isotope": "53Cr", "quadrupole_coupling_size_MHz": 17.3, "highest_NQR_line_MHz": 8.64}, "Cr2": {"Vzz_1e21_V_per_m2": 3.07, "asymmetry": 0.96, "isotope": "53Cr", "quadrupole_coupling_size_MHz": 11.1, "highest_NQR_line_MHz": 6.36}, "Si1": {"Vzz_1e21_V_per_m2": 2.82, "asymmetry": 0.86}, "Si2": {"Vzz_1e21_V_per_m2": -4.57, "asymmetry": 0.69}, "Si3": {"Vzz_1e21_V_per_m2": 3.74, "asymmetry": 0.72}, "Si4": {"Vzz_1e21_V_per_m2": -3.04, "asymmetry": 0.94}, "Si5": {"Vzz_1e21_V_per_m2": -3.3, "asymmetry": 0.8}}}, "ground_state": {"method": "r²SCAN", "program": "dft", "energy_above_hull_meV_per_atom": 19, "magnetic_order": "antiferromagnetic", "kind_of_order_is_decided_in_this_method": false}, "notes_on_the_results": {"notes": ["At Cr1, Cr2, Si1, Si2, Si3, Si4 and Si5, a coarser mesh of k-points may change the gradient by up to a quarter, or by 0.04 × 10²¹ V/m² where it is small.", "The gradients are those of the magnetic state, whose order, uneven filling of the orbitals or slight distortion can give a site a gradient or an asymmetry that the structure's symmetry forbids. Where it makes a site's atoms differ, the largest is given. Vzz runs from −3.01 to +3.07 at Cr2. An NQR line leaves out the hyperfine field of that order, which would split it.", "Where the asymmetry is near 1, Vzz's sign and axis say little.", "The remaining notes are on the crystal's structure and ground state.", "The magnetic order is undecided, since the lowest states are too close to rank with confidence.", "In its magnetic order, a distortion shifts atoms by up to 0.01 Å, which is averaged out in the structure that is given."]}, "run_times": {"this_property": ["r²SCAN single point with electric field gradients, 2 runs (22 atoms, spin-polarised): 6.9 min (330 k-points) and 16 min (686 k-points) on 16 vCPUs (AMD EPYC)."]}}